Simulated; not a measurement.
{"formula": "ZrAu6Zn", "space_group": "C2/m", "property": "plasma frequency and Fermi velocity", "method": {"name": "r²SCAN", "program": "The DFT code and BoltzTraP2 26.3.1", "known_error": "In our tests on 28 metals, its plasma frequencies missed the measured ones by 13% in the median and were mostly too high, most of all in the magnets Fe and FeSn, at 1.7 and 2.6 times the measured."}, "notes": ["BoltzTraP2 interpolated the bands from 404 irreducible k-points. The sums over the Fermi surface are at 300 K, without spin–orbit coupling. The plasma frequency is Drude's, unscreened. All electrons are taken to have one mean free path λ, which isn't calculated. Correlations that make electrons heavier are left out."], "values": {"plasma_frequency_eV": 4.06, "rms_fermi_velocity_1e5_m_per_s": 5.78, "resistivity_times_mean_free_path_1e-16_ohm_m2": 18.7, "lowest_plasma_frequency_eV": 3.08, "highest_plasma_frequency_eV": 4.77, "resistivity_times_mean_free_path_along_best_axis_1e-16_ohm_m2": 13.8, "resistivity_times_mean_free_path_along_worst_axis_1e-16_ohm_m2": 28.8}, "structure": {"cell": {"a": 9.181, "b": 4.214, "c": 7.994, "beta": 115.13}, "sites": [["Zr", "2a", 0, 0, 0], ["Au", "4i", 0.2356, 0, 0.3755], ["Au", "4i", 0.2536, 0, 0.8713], ["Au", "4i", 0.4924, 0, 0.2576], ["Zn", "2c", 0, 0, 0.5]], "relaxed_in": "r²SCAN", "starting_structure": "a calculated one from the Alexandria database"}, "ground_state": {"method": "r²SCAN", "program": "dft", "energy_above_hull_meV_per_atom": 45, "magnetic_order": "none"}, "notes_on_the_results": {"notes": ["The plasma frequency is 4.77 eV along b, 4.13 at 8° from a and 3.08 at 8° from the normal to the ab plane, with a root mean square of 4.06. On their own k-mesh, these sums have 0.33 states per eV and atom at the Fermi level.", "The resistivity times λ is 13.8 × 10⁻¹⁶ Ω m² along b, 18.8 at 7° from a and 28.8 at 7° from the normal to the ab plane, with a harmonic mean of 18.7."]}, "run_times": {"this_property": ["r²SCAN single point with band energies, 3 runs (8 atoms, 375 k-points): from 10 s (bands at 404 k-points) to 15 s (bands at 320 k-points) on 16 vCPUs (AMD EPYC), summing to 37 s.", "BoltzTraP2, band interpolation and Boltzmann transport, 2 runs (8 atoms, 5 bands): 6 s (404 irreducible k-points) and 7 s (182 irreducible k-points) on 4 vCPUs (AMD EPYC).", "Together these used 11 vCPU-minutes."]}}